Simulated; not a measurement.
{"formula": "Cs2NbTe3", "space_group": "Cmcm", "property": "orbital make-up of the electronic states", "method": {"name": "r²SCAN+rVV10, with Löwdin's projections of the states", "program": "our DFT code", "known_error": "In our tests on 61 crystals, our DFT code and VASP agreed within 0.05 eV on a centre and 1 point on a share nine times in ten, but another choice of orbitals often changes a share by 10 to 60% of itself, and typically moves a centre by 0.1 eV, or by 0.3 for an early metal's d and 0.7 for a metal's p."}, "notes": ["Our DFT code projects the states on free atoms' orbitals, made orthogonal by Löwdin's method, and our own script averages over energy, so counts and shares are approximate.", "A shell's centre is the mean energy of the middle 80% of its filled states, over all its element's atoms, and its marks are the means around their 10% and 90% points. Its count includes its share of the bonds, so a formally empty shell has one too.", "Energies are from the valence-band top, and states are counted down to −17 eV. A shell may have gaps between its marks, so its centre is a mean and needn't be a level. Weight in a distant band can pull a mark far out, and the centre too.", "The shares of the highest filled and the lowest empty state are means over any states that are degenerate with them. Those within 0.3 eV can differ, since a flatter band nearby can outweigh that state.", "The rest of the states lies in shells that aren't named, such as most elements' outer s, or in no orbital, as between the atoms. Most metals' empty p shells aren't projected on, so their neighbours' counts and shares take in part of that weight.", "The empty d shell of Cs isn't projected on, so the other atoms' shares take in part of that weight.", "These states are calculated without spin–orbit coupling, which would split Cs 5p and Te 5p.", "The remaining notes are on the crystal's structure and ground state.", "Without a U, the gap in r²SCAN+rVV10 of a compound with moments on an open d shell can be several times too narrow.", "r²SCAN+rVV10 can choose the wrong magnetic order, or give one to a crystal that really has none."], "caution": "The crystal's structure or ground state is in some doubt; see the notes after the results.", "values": {"filled_shells": {"Cs 5p": {"electrons_per_atom": 6.0, "centre_eV": -9.22, "lower_mark_eV": -9.6, "upper_mark_eV": -9.1}, "Nb 4d": {"electrons_per_atom": 4.1, "centre_eV": -2.24, "lower_mark_eV": null, "upper_mark_eV": -0.1}, "Te 5s": {"electrons_per_atom": 1.8, "centre_eV": -10.84, "lower_mark_eV": -11.5, "upper_mark_eV": -9.4}, "Te 5p": {"electrons_per_atom": 4.7, "centre_eV": -2.26, "lower_mark_eV": -3.6, "upper_mark_eV": -1.1}}, "shares_within_0.3_eV_of_the_valence_band_top_percent": {"Nb 4d": 80, "Te 5p": 16, "the rest": 4}, "shares_within_0.3_eV_of_the_conduction_band_bottom_percent": {"Nb 4d": 59, "Te 5p": 24, "Te 5s": 2, "the rest": 14}, "shares_of_the_highest_filled_state_percent": {"Nb 4d": 80, "Te 5p": 18, "the rest": 2}, "shares_of_the_lowest_empty_state_percent": {"Nb 4d": 61, "Te 5p": 19, "Te 5s": 4, "the rest": 16}, "other_spins_edge_below_the_valence_band_top_eV": 0.5, "other_spins_edge_above_the_conduction_band_bottom_eV": 0.09, "top_and_bottom_have_opposite_spins": false}, "structure": {"cell": {"a": 13.179, "b": 10.24, "c": 7.593}, "sites": [["Cs", "8g", 0.1543, 0.1746, 0.25], ["Nb", "4c", 0, 0.5915, 0.25], ["Te", "4c", 0, 0.8476, 0.25], ["Te", "8e", 0.362, 0, 0]], "relaxed_in": "r²SCAN+rVV10", "starting_structure": "a calculated one from the Open Quantum Materials Database"}, "ground_state": {"method": "r²SCAN+rVV10", "program": "our DFT code", "energy_above_hull_meV_per_atom": 57, "magnetic_order": "ferromagnetic", "kind_of_order_is_decided_in_this_method": false}, "notes_on_the_results": {"notes": ["Part of Nb 4d lies far down, among the s bands, which pull its lower mark down to −5.8 eV, so that isn't given as a value.", "The highest energy at which Cs 5p holds most of the states is −8.85 eV, and the next band begins 4.30 eV above that.", "The remaining notes are on the crystal's structure and ground state.", "The magnetic order is undecided, since the lowest states are too close to rank with confidence."]}, "run_times": {"this_property": ["Our DFT code, r²SCAN+rVV10 single point with density of states (12 atoms, 4×4×4 k-mesh, 392-point k-mesh for the density of states, spin-polarised): 64 s on 16 vCPUs (AMD EPYC)."]}}